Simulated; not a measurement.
{"formula": "LaCo2", "space_group": "P6/mmm", "property": "magnetic ground state among collinear orders", "method": {"name": "r²SCAN", "program": "dft", "known_error": "On metals of V to Ni other than oxides and halides in our tests, it told rightly whether a magnet has a net moment or is an antiferromagnet in 82 of 96, made strong magnets' net moments 14% too large on average, and gave moments to 13 of 22 that have no magnetic order. Its competing phases and elements may have used any of our builds. Put on one zero, their energies agreed within 0.13 meV per atom in nine of ten, but about one magnetic run in fifty ended in another state."}, "notes": ["The moments are spins alone, and a site's is that within a sphere whose radius is about 0.4 of its atom's shortest bond.", "r²SCAN puts the magnetic metals Cr, Fe and Co too low in energy beside many of their compounds, so one that has been made can seem unstable, most of all where that element is among its competing phases.", "Plain r²SCAN's moments in the antiferromagnetic metals that we tested were about right where the measured ones are large, but 1 to 2 μB too high where those are about 2 μB or less. Plain r²SCAN also gives moments, small or large, to many metals that have no magnetic order."], "caution": "Some of these results are doubtful; see the notes after them.", "structure": {"cell": {"a": 3.971, "c": 4.34}, "sites": [["La", "1a", 0, 0, 0], ["Co", "2d", "1/3", "2/3", 0.5]], "relaxed_in": "r²SCAN", "starting_structure": "a calculated one from the Alexandria database"}, "values": {"magnetic_order": "antiferromagnetic", "kind_of_order_is_decided_in_this_method": true, "net_moment_μB_per_formula_unit": 0.0, "site_moments_μB": {"Co": [1.71, -1.71]}, "list_of_orders": [{"order": "the ground state's order (spins opposed in none of the Co–Co pairs at 2.28 Å and all at 4.37 Å)", "energy_meV_per_magnetic_atom": -56}, {"order": "parallel spins", "energy_meV_per_magnetic_atom": 0}, {"order": "spins opposed in 1/3 of the Co–Co pairs at 2.28 Å and none at 4.37 Å", "energy_meV_per_magnetic_atom": 114}, {"order": "spins opposed in 1/3 of the Co–Co pairs at 2.28 Å and all at 4.37 Å", "energy_meV_per_magnetic_atom": 133}]}, "ground_state": {"method": "r²SCAN", "program": "dft", "energy_above_hull_meV_per_atom": 52}, "notes_on_the_results": {"notes": ["By their coarse meshes of k-points, the list's energies can be several meV off.", "Spins are parallel out to 3.97 Å, and opposed in all of the Co–Co pairs at 4.34 Å and in none at 4.59 Å. The spins form alternating (001) layers, 4.3 Å apart.", "This is the lowest state found from nine collinear starts. The list's distances and energies, per Co, are from rougher runs with fewer k-points, on the structure relaxed from parallel spins. With the two compared states relaxed and with the full k-points, this state lies 58 meV per Co below parallel spins. The list leaves out further states, from +195 up."]}}